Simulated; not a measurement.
{"formula": "Ti2AlN", "space_group": "P6_3/mmc", "property": "dilute substitutional solute", "of": {"solute": "Ag"}, "method": {"name": "r²SCAN supercell, relaxed in a fixed cell and corrected for its strain", "program": "dft", "known_error": "In pure non-magnetic metals, plain r²SCAN missed 22 measured heats of solution by 0.13 eV on average and up to 0.5, 32 changes of volume by 0.6 Å³ and up to 3.8, with transition metals' the worst, and 18 bindings with a vacancy by 0.07 eV and up to 0.2, and all three heats at saturation were 0.3 to 0.7 eV too high; no compound was checked."}, "notes": ["One atom of Ag took the place of one of Al or Ti or N in a supercell of 96 atoms that repeats every 10.3 Å, and the atoms were relaxed in the fixed cell. Each of three unlike sites was calculated.", "No site between the atoms was calculated. Each relaxation kept its starting symmetry, so a lower form with less would have been missed. Zero-point motion and the entropy of vibrations are left out."], "structure": {"cell": {"a": 2.976, "c": 13.622}, "sites": [["Ti", "4f", "1/3", "2/3", 0.5856], ["Al", "2c", "1/3", "2/3", 0.25], ["N", "2a", 0, 0, 0]], "relaxed_in": "r²SCAN", "starting_structure": "a calculated one from the Materials Project"}, "values": {"replaces": "Al", "heat_of_solution_from_its_element_eV": 0.46, "chemical_potential_of_the_replaced_atom_for_that_heat_from_its_element_eV": -0.78, "heat_of_solution_at_saturation_eV": 0.46, "change_of_volume_Å3_per_solute_atom": 2.7}, "ground_state": {"method": "r²SCAN", "program": "dft", "energy_above_hull_meV_per_atom": 0, "magnetic_order": "none"}, "notes_on_the_results": {"notes": ["Its heat of solution on Al is 0.46 eV, counted from fcc Ag (space group Fm-3m). That is for the growth of the host that favours the solute most, with a chemical potential, counted from the element at 0 K, of −0.78 eV for Al, in equilibrium with solid Ti₂N from the Materials Project. It would be 2.47 eV on Ti and 6.23 eV on N, in the growth that favours each. So those differences aren't site preferences. In a growth in which the host is poorest in Al, the Ag prefers the site of Al to that of Ti by 2.50 eV. In a growth in which the host is poorest in Ti, the Ag prefers the site of Al to that of Ti by 1.53 eV. In a growth in which the host is poorest in N, the Ag prefers the site of Al to that of Ti by 2.44 eV. None of the compounds of Ag that were calculated would form first in that growth, so the heat at saturation is the same. The higher that is, the less dissolves.", "Relaxing moves the nearest atoms: 6 Ti by 0.04 Å outwards on average; 6 Al by 0.03 Å inwards on average. By the cell's stress and the host's bulk modulus, each atom of Ag would swell the crystal by 2.7 Å³, or 21% of a mean atom's volume. The Ag has next to no moment."]}, "run_times": {"this_property": ["Choice of a supercell: 2 s on 16 vCPUs (Intel Xeon).", "r²SCAN single point, 3 runs (8 atoms, 2,160 k-points): 15 to 16 s each on 4 vCPUs, summing to 46 s.", "r²SCAN single point, 6 runs (96 atoms): from 58 s (18 k-points, spin-polarised) to 3.6 min (180 k-points) on 16 vCPUs (AMD EPYC), summing to 13 min.", "r²SCAN relaxation in a fixed cell, 6 runs (96 atoms, 18 k-points): from 39 s (4 steps) to 1.7 min (7 steps) on 16 vCPUs (AMD EPYC), summing to 7.5 min.", "Together these used 5.6 vCPU-hours.", "Its runs, timed or not, include those on the perfect crystal, but not any shared ones behind its elements' energies and its competing phases."]}}